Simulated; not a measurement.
{"formula": "CaAgRhF6", "space_group": "P4_2nm", "property": "second-order optical susceptibility", "method": {"name": "r²SCAN perturbation theory to third order, for the electrons at low frequency with the ions held", "program": "The DFT code, with our own scripts for the figures over directions", "known_error": "In our tests on 17 crystals with gaps over 1.5 eV in r²SCAN, a main entry was typically 15% from the one measured with infrared light and at worst 3 times it, in NaNO₂, and small entries were far rougher."}, "notes": ["The response has local fields but no excitons, and keeps r²SCAN's own gap, which is about 2.2 eV on its k-mesh, though a mesh can miss the band edges.", "d is half of χ⁽²⁾, in Voigt's notation with x, y and z along a, b and c. Symmetry, and Kleinman's at low frequency, gives the entries that aren't listed, and all change sign in the inverted crystal.", "A powder's d is Kurtz and Perry's root mean square over orientations, which ignores phase matching. The largest d is a size, without its sign.", "Miller's ratio is the powder's d over the cube of the mean linear susceptibility.", "The remaining notes are on the crystal's structure and ground state.", "r²SCAN puts Cu's and Ag's filled d levels too high, so such a compound's gap is typically 1 to 2 eV too narrow, and can close."], "structure": {"cell": {"a": 5.111, "c": 10.268}, "sites": [["Ag", "2a", 0, 0, 0], ["Ca", "2a", 0, 0, 0.3274], ["Rh", "2a", 0, 0, 0.664], ["F", "4c", 0.1767, 0.1767, 0.5151], ["F", "4c", 0.1895, 0.1895, 0.805], ["F", "4c", 0.2251, 0.2251, 0.1721]], "relaxed_in": "r²SCAN", "starting_structure": "a calculated one from the Alexandria database"}, "values": {"powder_d_pm_per_V": 11.2, "largest_d_with_pump_and_harmonic_polarised_alike_pm_per_V": 13.1, "light_polarised_for_that_d": "at θ = 55° from z, at any φ", "d_pm_per_V": {"d31": -11.6, "d33": 1.76}, "refractive_indices_for_light_polarised": {"across c": 1.694, "along c": 1.696}, "miller_ratio_pm_per_V": 1.71}, "ground_state": {"method": "r²SCAN", "program": "dft", "energy_above_hull_meV_per_atom": 38, "magnetic_order": "none"}, "run_times": {"this_property": ["r²SCAN DFPT Raman tensors and χ⁽²⁾ with their ground state (18 atoms, 75 k-points, further k-points of its own for the field's response): 2.6 min on 16 vCPUs (Intel Xeon)."]}}